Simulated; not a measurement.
{"formula": "MgGaMoO4", "space_group": "Imma", "property": "lattice thermal conductivity", "of": {"temperature_K": 600}, "method": {"name": "the phonons' Boltzmann equation with three-phonon, four-phonon and isotope scattering but none by spins, and wave-like tunnelling between branches, on forces from r²SCAN+U", "program": "The DFT code, phono3py 4.13 and FourPhonon 1.3, with our own scripts for the force constants", "known_error": "In our test of r²SCAN near 300 K on 44 crystals that are bonded in three dimensions, it lay typically 13% above single crystals' measured values and 50% above polycrystals', and one in ten was off by a factor of 2. None of those was a metal or a magnet, or held hydrogen."}, "notes": ["The conductivity is a mean over directions, for the perfect lattice as it is at 0 K, whether or not that survives to this temperature.", "The force constants were fitted to the forces in 50 randomly displaced supercells, with Born charges found by perturbation theory with PBEsol+U, on the crystal as relaxed in that, with a U of 4.38 eV on Mo.", "The strongest bonds set the cubic forces' share, which says little of a loosely held atom.", "The carriers' medians are weighted by the heat that each mode carries, and that of the free path needn't be the product of the other two. These medians follow whichever modes still carry the heat, so more scattering can raise them.", "Branches are counted from the lowest at each wavevector.", "The phonons' mesh has 630 wavevectors, and a listed mode's share of the heat is that of all its equivalent wavevectors together. The modes nearest Γ also stand for the longer waves that the mesh misses, so their shares, and those of the lowest frequencies, depend on the mesh.", "Tunnelling between branches is in the conductivity, and is left out of the shares of the heat and of the medians.", "The crystal is taken as perfectly ordered, and any mixing of its elements on one kind of site, as in a solid solution, would usually lower the conductivity, and greatly if their masses differ widely.", "An element's sites are numbered in the order in which the structure lists them.", "The heat capacity and the diffusivity too are the vibrations' alone.", "Wavevectors q are in the reciprocal axes of the conventional cell.", "The remaining notes are on the crystal's structure and ground state.", "The gap in r²SCAN+U may be too narrow, but a U on Mo or W can also open a gap in a crystal that is really a metal.", "r²SCAN+U can choose the wrong magnetic order, or give one to a crystal that really has none."], "caution": "The crystal's structure or ground state is in some doubt; see the notes after the results.", "structure": {"cell": {"a": 5.904, "b": 6.056, "c": 8.593}, "sites": [["Mg", "4a", 0, 0, 0], ["Ga", "4e", 0, 0.25, 0.62], ["Mo", "4c", 0.25, 0.25, 0.25], ["O", "8h", 0, 0.004, 0.7541], ["O", "8i", 0.2413, 0.25, 0.0038]], "relaxed_in": "r²SCAN+U (U = 2.7 eV on Mo)", "starting_structure": "a calculated one from the Alexandria database"}, "values": {"conductivity_W_per_m_K": 14, "conductivity_by_axis_W_per_m_K": {"a": 14, "b": 14, "c": 12}, "isotopically_pure_conductivity_W_per_m_K": 14, "conductivity_in_100_nm_grains_W_per_m_K": 7.9, "conductivity_by_axis_within_one_100_nm_grain_W_per_m_K": {"a": 7.9, "b": 8.5, "c": 7.3}, "frequency_below_which_heat_is_carried_in_100_nm_grains_cm-1": {"50%": 110, "90%": 238}, "percent_of_heat_by_the_lowest_three_branches_in_100_nm_grains": 71, "lattice_thermal_diffusivity_mm2_per_s": 3.9, "isochoric_heat_capacity_MJ_per_m3_K": 3.48, "heat_carriers": {"median_free_path_nm": 64, "median_speed_km_per_s": 3.7, "median_lifetime_ps": 14, "percent_of_heat_capacity_that_carries_half_the_heat": 0.68}, "frequency_below_which_heat_is_carried_cm-1": {"50%": 81, "90%": 179}, "percent_of_heat_by_frequency_cm-1": {"0 to 50": 25, "50 to 100": 38, "100 to 150": 22, "150 to 200": 7, "200 to 250": 3, "250 to 300": 1, "over 300": 4}, "percent_of_heat_by_branch": {"1": 25, "2": 36, "3": 21, "4": 5, "5": 2, "6": 1, "7 to 42": 10}, "modes_that_carry_the_most_heat": [{"branch": 3, "at": "q = (0, 1/7, 0)", "equivalent_wavevectors": 2, "frequency_cm-1": 60, "speed_km_per_s": 7.4, "lifetime_ps": 43, "percent_of_heat": 3.1}, {"branch": 2, "at": "q = (1/9, 0, 0)", "equivalent_wavevectors": 2, "frequency_cm-1": 25, "speed_km_per_s": 4.0, "lifetime_ps": 200, "percent_of_heat": 3.1}, {"branch": 2, "at": "q = (1/9, 1/7, 0)", "equivalent_wavevectors": 4, "frequency_cm-1": 39, "speed_km_per_s": 3.9, "lifetime_ps": 84, "percent_of_heat": 2.6}, {"branch": 3, "at": "q = (1/9, 0, 0)", "equivalent_wavevectors": 2, "frequency_cm-1": 43, "speed_km_per_s": 6.7, "lifetime_ps": 60, "percent_of_heat": 2.6}, {"branch": 1, "at": "q = (1/9, 1/7, 0)", "equivalent_wavevectors": 4, "frequency_cm-1": 39, "speed_km_per_s": 3.8, "lifetime_ps": 82, "percent_of_heat": 2.5}, {"branch": 2, "at": "q = (1/9, 1/7, 1/5)", "equivalent_wavevectors": 8, "frequency_cm-1": 50, "speed_km_per_s": 3.9, "lifetime_ps": 40, "percent_of_heat": 2.3}, {"branch": 2, "at": "q = (0, 0, 1/5)", "equivalent_wavevectors": 2, "frequency_cm-1": 31, "speed_km_per_s": 4.0, "lifetime_ps": 110, "percent_of_heat": 2.3}, {"branch": 1, "at": "q = (0, 0, 1/5)", "equivalent_wavevectors": 2, "frequency_cm-1": 30, "speed_km_per_s": 3.8, "lifetime_ps": 120, "percent_of_heat": 2.2}], "heat_capacity_weighted_anharmonic_linewidth_percent_of_frequency": 1.7, "cubic_forces_at_classical_thermal_displacements_percent_of_harmonic": 23, "four_phonon_percent_of_heat_carrying_phonons_scattering": 6, "tunnelling_percent_of_conductivity": 4}, "ground_state": {"method": "r²SCAN+U", "program": "dft", "energy_above_hull_meV_per_atom": 0, "magnetic_order": "antiferromagnetic"}, "notes_on_the_results": {"notes": ["The forces are those of the antiferromagnetic state that was calculated, at 0 K. Its spins then have less symmetry than the crystal, so the fit averages the force constants over their domains, and misses the harmonic forces by 0.9%. Heat that the spins carry is left out, and so is their scattering of phonons. That scattering would lower the lattice's part, above all where the spins are disordered. In our test at 300 K, MnF₂, MnO and MnTe, and NiO and Fe₂O₃ with a U, came out at 0.7 to 1.4 times their measured conductivities, but Cr₂O₃ at 3.4 times.", "The conductivity would be 7% higher without four-phonon scattering, and unchanged in the relaxation-time approximation.", "Our own correction for the longest sound waves, which phono3py's mesh samples poorly, gives 14% of the conductivity.", "The grains' walls are taken to scatter every phonon. The conductivity in grains includes 0.49 W/(m K) of tunnelling, which was calculated again with the walls' scattering added to the modes' widths. The values by axis within one grain include tunnelling.", "Tunnelling isn't calculated again for the mean values without four-phonon scattering and with one isotope of each element, but is held at 0.48 W/(m K).", "By the fitted force constants, the lowest optical mode at Γ is 140 cm⁻¹, with 69% of its kinetic energy on Mo, 13% on Ga and 13% on O (10% on O1); and the lowest mode of the waves that double the cell, at q = (0, 1/2, 1/2), is 102 cm⁻¹, with 49% of its kinetic energy on Mo, 30% on Ga and 18% on O. A mode can be low because its atoms are heavy, so these shares needn't show which atom is held most loosely.", "A separate calculation of its harmonic spectrum, by frozen waves, found no imaginary mode at its own wavevectors.", "The remaining notes are on the crystal's structure and ground state.", "A U works against bonds between atoms of Mo or W, and favours moments in their place. In this crystal, atoms of Mo or W have moments, and their polyhedra share edges or faces. Not all such neighbours really bond. But if these do, their moments, their couplings and the gap may be false, and a form with shorter bonds may be more stable. An oxide may also seem much more stable than it is: of 36 with such moments, the U lowered the energy above the hull in 28, and by over 100 meV per atom in 11."]}, "run_times": {"this_property": ["Drawing of randomly displaced supercells: 2 s on 4 vCPUs (AMD EPYC).", "r²SCAN+U single point, 54 runs (spin-polarised): from 11 s (112 atoms, 1 k-point) to 80 s (140 atoms, 6 k-points) on 16 vCPUs, summing to 33 min.", "PBEsol+U single point (28 atoms, 32 k-points, spin-polarised): 31 s on 4 vCPUs (Intel Xeon).", "PBEsol+U single point (28 atoms, 120 k-points, spin-polarised): 13 s on 16 vCPUs (AMD EPYC).", "PBEsol+U relaxation (28 atoms, 32 k-points, spin-polarised, 5 steps): 13 s on 16 vCPUs (AMD EPYC).", "PBEsol+U single point with band energies, 3 runs (28 atoms, 120 k-points, spin-polarised): from 14 s (bands at 30 k-points) to 57 s (bands at 80 k-points) on 16 vCPUs, summing to 87 s.", "PBEsol+U DFPT permittivity and Born charges with their ground state (28 atoms, 64 k-points, further k-points of its own for the field's response, spin-polarised): 55 s on 16 vCPUs (AMD EPYC).", "phono3py and FourPhonon, phonon Boltzmann transport with three-phonon scattering and randomly sampled four-phonon processes, after a fit of force constants to given forces (14 atoms, 630 three-phonon q-points): 4.2 min on 16 vCPUs (Intel Xeon).", "Together these used 11 vCPU-hours."]}}